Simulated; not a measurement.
{"formula": "Cu4ZnFeGe2S8", "space_group": "Amm2", "property": "magnetic ground state among collinear orders", "method": {"name": "r²SCAN", "program": "dft", "known_error": "On insulators without a U in our tests, it told rightly whether a magnet has a net moment or is an antiferromagnet in 124 of 135, missed measured ordered moments by 0.4 μB on average, and gave an order to 9 of 22 that really have none. Its competing phases and elements may have used one too. Put on one zero, their energies agreed within 0.13 meV per atom in nine of ten, but about one magnetic run in fifty ended in another state."}, "notes": ["The moments are spins alone, and a site's is that within a sphere whose radius is about 0.4 of its atom's shortest bond.", "A label such as S1 counts that element's sites, in the structure's order."], "caution": "Some of these results are doubtful; see the notes after them.", "values": {"magnetic_order": "antiferromagnetic", "kind_of_order_is_decided_in_this_method": true, "net_moment_μB_per_formula_unit": 0.0, "site_moments_μB": {"Cu": [0.04, -0.04, 0.0], "Fe": [3.2, -3.2], "S1": [0.04, -0.04], "S4": [0.04, -0.04]}, "list_of_orders": [{"order": "the ground state's order (spins opposed in half of the Fe–Fe pairs at 6.46 Å and all at 7.49 Å)", "energy_meV_per_magnetic_atom": -10.3}, {"order": "spins opposed in all of the Fe–Fe pairs at 6.46 Å and half at 7.49 Å", "energy_meV_per_magnetic_atom": -7.1}, {"order": "spins opposed in none of the Fe–Fe pairs at 6.46 Å and half at 7.49 Å", "energy_meV_per_magnetic_atom": -6.1}, {"order": "spins opposed in half of the Fe–Fe pairs at 6.46 Å and half at 7.49 Å", "energy_meV_per_magnetic_atom": -5.0}, {"order": "parallel spins", "energy_meV_per_magnetic_atom": 0}]}, "structure": {"cell": {"a": 7.487, "b": 7.488, "c": 10.534}, "sites": [["Cu", "8f", 0.2512, 0.2492, 0], ["Zn", "2a", 0, 0, 0.2499], ["Fe", "2b", 0.5, 0, 0.7504], ["Ge", "2a", 0, 0, 0.7513], ["Ge", "2b", 0.5, 0, 0.2488], ["S", "4c", 0.2459, 0, 0.8761], ["S", "4c", 0.258, 0, 0.3769], ["S", "4d", 0, 0.2422, 0.6224], ["S", "4e", 0.5, 0.2457, 0.1248]], "relaxed_in": "r²SCAN", "starting_structure": "a calculated one from the Materials Project"}, "ground_state": {"method": "r²SCAN", "program": "dft", "energy_above_hull_meV_per_atom": 2}, "notes_on_the_results": {"notes": ["By their coarse meshes of k-points, the list's energies can be several meV off.", "Spins are opposed in half of the Fe–Fe pairs at 6.46 Å and in all at 7.49 Å. The spins form alternating (111) layers, 4.7 Å apart. With its spins parallel, the net moment is 4.00 μB per formula unit, which counts the spin outside the spheres too.", "This is the lowest state found from seven collinear starts. The list's distances and energies, per Fe, are from rougher runs with fewer k-points, on the structure relaxed from parallel spins. With the full k-points, and relaxed only where that promised a gain, this state lies 9.1 meV per Fe below parallel spins. Relaxing this order promised next to no gain, so its structure is the one to which the parallel start relaxed. The list leaves out further states, from −2.9 up.", "Without a U, the gap in r²SCAN of a compound with moments on an open d shell can be several times too narrow."]}}